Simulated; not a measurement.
{"formula": "BaCoRuAs2", "space_group": "I-4m2", "property": "plasma frequency and Fermi velocity", "method": {"name": "r²SCAN", "program": "The DFT code and BoltzTraP2 26.3.1", "known_error": "In our tests on 28 metals, its plasma frequencies missed the measured ones by 13% in the median and were mostly too high, most of all in the magnets Fe and FeSn, at 1.7 and 2.6 times the measured."}, "notes": ["BoltzTraP2 interpolated the bands from 210 irreducible k-points. The sums over the Fermi surface are at 300 K, without spin–orbit coupling. The plasma frequency is Drude's, unscreened. All electrons are taken to have one mean free path λ, which isn't calculated. Correlations that make electrons heavier are left out.", "The remaining notes are on the crystal's structure and ground state.", "r²SCAN puts the magnetic metals Cr, Fe and Co too low in energy beside many of their compounds, so one that has been made can seem unstable, most of all where that element is among its competing phases."], "structure": {"cell": {"a": 3.985, "c": 12.912}, "sites": [["Ba", "2a", 0, 0, 0], ["Co", "2c", 0, 0.5, 0.25], ["Ru", "2d", 0, 0.5, 0.75], ["As", "4e", 0, 0, 0.3494]], "relaxed_in": "r²SCAN", "starting_structure": "a calculated one, made by putting other elements into a structure from the Materials Project or the Crystallography Open Database and relaxing it with the learned potential PET-OMat"}, "values": {"plasma_frequency_eV": 3.2, "rms_fermi_velocity_1e5_m_per_s": 4.21, "resistivity_times_mean_free_path_1e-16_ohm_m2": 22.0, "lowest_plasma_frequency_eV": 2.3, "highest_plasma_frequency_eV": 3.57, "resistivity_times_mean_free_path_along_best_axis_1e-16_ohm_m2": 17.8, "resistivity_times_mean_free_path_along_worst_axis_1e-16_ohm_m2": 41.0}, "ground_state": {"method": "r²SCAN", "program": "dft", "energy_above_hull_meV_per_atom": 13, "magnetic_order": "none"}, "notes_on_the_results": {"notes": ["The plasma frequency is 3.57 eV in the ab plane and 2.30 along c, with a root mean square of 3.20. On their own k-mesh, these sums have 0.45 states per eV and atom at the Fermi level.", "The resistivity times λ is 17.8 × 10⁻¹⁶ Ω m² in the ab plane and 41.0 along c, with a harmonic mean of 22.0."]}, "run_times": {"this_property": ["r²SCAN single point with band energies, 3 runs (5 atoms, 400 k-points): from 23 s (bands at 87 k-points) to 38 s (bands at 320 k-points) on 4 vCPUs (AMD EPYC), summing to 87 s.", "BoltzTraP2, band interpolation and Boltzmann transport, 2 runs (5 atoms, 4 bands): 5 s (87 irreducible k-points) and 6 s (210 irreducible k-points) on 4 vCPUs (AMD EPYC).", "Together these used 6.5 vCPU-minutes."]}}